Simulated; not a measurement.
{"material": "amorphous In₅₇Hf₂₄Zn₁₂Ga₇ oxide", "nominal_atomic_percent": {"Ga": 2.73, "Hf": 9.38, "In": 22.27, "O": 60.94, "Zn": 4.69}, "how_its_cells_were_made": "The learned potential PET-MAD-S 1.6 cooled 6 melts of about 101 atoms (starting temperature 3900 to 4400 K) at 85 to 97 K/ps, with its pressure corrected to DFT's, to 45% of their starting temperature, and then to 300 K in a few ps. VASP, in r²SCAN+rVV10 without spin, then relaxed each glass's atoms and volume at 0 K. Springs kept the hot anions from pairing. So fast a quench leaves more disorder than a real glass has, and the composition may really crystallise or unmix.", "cell": "Number 3 of 6. One cell's values scatter about the glass's.", "atoms_in_the_cell": {"Ga": 3, "Hf": 10, "In": 23, "O": 63, "Zn": 4}, "structure": {"method": "A learned potential's quench, last relaxed in r²SCAN+rVV10 by our DFT code.", "cubic_cell_side_angstrom": 10.848, "positions_angstrom": {"Ga": [[6.04, 5.33, 1.17], [7.43, 3.64, 8.2], [6.44, 3.84, 4.23]], "Hf": [[6.8, 1.08, 5.38], [4.67, 3.3, 6.88], [6.55, 0.2, 1.77], [9.45, 3.89, 5.44], [4.78, 6.1, 8.92], [10.07, 0.29, 6.83], [7.23, 6.53, 5.44], [0.84, 9.43, 2.11], [8.74, 8.2, 7.8], [1.67, 9.11, 6.77]], "In": [[3.34, 6.54, 1.21], [3.07, 8.86, 9.74], [5.03, 8.85, 6.9], [4.83, 2.79, 10.5], [3.52, 3.6, 2.77], [2.82, 0.5, 4.87], [0.42, 7.3, 10.34], [8.48, 6.04, 10.16], [3.24, 0.63, 1.54], [6.48, 0.69, 8.63], [10.41, 7.45, 4.98], [0.59, 0.49, 10.33], [10.19, 1.47, 2.81], [9.41, 5.04, 2.41], [8.48, 2.73, 0.29], [1.7, 5.96, 7.73], [2.62, 1.07, 8.31], [6.2, 8.4, 0.13], [10.66, 3.55, 8.45], [3.89, 6.23, 5.23], [8.72, 10.09, 10.46], [1.31, 3.76, 0.33], [4.4, 8.75, 3.4]], "O": [[5.56, 7.66, 4.83], [8.64, 10.31, 8.16], [3.36, 4.65, 7.68], [6.45, 6.25, 10.18], [2.99, 2.68, 0.8], [8.11, 4.56, 6.75], [6.62, 10.62, 10.47], [1.55, 7.21, 5.88], [7.91, 2.65, 4.6], [0.89, 0.69, 1.56], [3.25, 9.92, 7.83], [7.78, 4.66, 1.09], [7.96, 5.09, 4.06], [3.99, 7.04, 7.18], [3.52, 9.43, 5.36], [5.46, 4.32, 2.72], [0.75, 10.79, 8.25], [6.85, 2.49, 9.83], [1.46, 7.98, 8.55], [3.17, 6.61, 9.95], [4.48, 1.93, 8.61], [2.87, 2.09, 6.42], [2.73, 10.84, 10.39], [5.23, 1.61, 1.37], [5.4, 7.04, 1.62], [2.76, 4.55, 4.57], [7.76, 9.27, 1.48], [6.87, 7.67, 7.17], [1.0, 10.74, 5.68], [0.44, 4.48, 6.69], [1.23, 2.39, 9.46], [0.27, 7.76, 3.06], [2.9, 1.76, 3.33], [4.88, 9.71, 1.6], [8.35, 7.82, 4.03], [10.35, 8.97, 6.64], [8.87, 4.07, 9.4], [4.59, 4.77, 0.11], [8.62, 0.16, 5.45], [1.97, 8.16, 0.77], [10.01, 10.19, 3.05], [5.25, 2.44, 4.99], [10.78, 2.56, 4.47], [9.04, 6.79, 6.3], [5.75, 4.42, 8.29], [0.82, 5.16, 9.67], [3.2, 7.0, 3.35], [9.87, 6.85, 8.81], [5.97, 10.66, 6.8], [9.5, 1.16, 10.2], [5.03, 8.34, 9.24], [10.64, 9.34, 0.19], [2.56, 9.96, 2.96], [2.03, 5.02, 1.86], [6.43, 10.67, 3.78], [10.3, 3.36, 1.42], [8.03, 8.24, 9.79], [6.7, 2.24, 7.16], [10.54, 5.32, 4.16], [9.73, 6.6, 0.97], [9.76, 2.29, 7.02], [8.2, 1.39, 1.92], [5.63, 4.97, 5.59]], "Zn": [[8.32, 9.76, 4.01], [9.07, 8.03, 2.18], [1.48, 5.93, 3.54], [1.54, 3.29, 5.45]]}}, "density": {"method": "The volume that VASP's r²SCAN+rVV10 gave after the learned potential's quench.", "known_error": "It was 4% from the measured density (root mean square) in 45 oxide glasses and dense films.", "g_per_cm3": 7.68}, "thermal_conductivity": {"method": "Calculated by the harmonic theory of Allen and Feldman, in r²SCAN+rVV10 without spin, by our plane-wave PAW DFT code. That relaxed the cell's atoms again at its volume, to 0.003 eV/Å, and found its force constants by perturbation theory, at 500 eV and Γ. They were interpolated to 4×4×4 wavevectors, with the long-ranged forces of the Born charges. A mode's diffusivity sums its couplings to the others by the heat flux, and we gave that sum's delta function a Gaussian's standard deviation of 0.99 meV, which is four spacings of the lower half of the modes. The modes have Bose–Einstein statistics, and the structure is frozen at every temperature. Anharmonicity, the long free paths of sound waves, any electrons' heat and a film's interfaces are left out.", "known_error": "It usually reads low, and it failed its check on films. For about 55 bulk oxide glasses at room temperature, it gave a median 0.8 of the measured value, and 0.65 to 1.1 for eight in ten. About a quarter of those were measured as diffusivities, which we multiplied by our own heat capacities. For 19 oxide and nitride films the median was 0.8 too, but that range was 0.5 to 1.6, and it predicted the changes between one laboratory's films no better than assuming none. In–Zn and In–Ga–Zn oxides read 0.45 to 0.75, and no oxide of Hf or Zr could be checked. Other temperatures are nearly unchecked, and the cold values can be much lower still, as Si₃N₄'s was at 100 K.", "at_300_k_w_per_m_k": 0.857, "along_x_y_and_z_at_300_k_w_per_m_k": [0.883, 0.866, 0.822], "by_temperature_w_per_m_k": {"100 K": 0.448, "150 K": 0.608, "200 K": 0.723, "250 K": 0.802, "300 K": 0.857, "400 K": 0.923, "500 K": 0.959, "600 K": 0.98}}, "dielectric_response": {"method": "Perturbation theory in r²SCAN+rVV10 by our DFT code, on a shifted 2×2×2 mesh, with the ions' part from the harmonic modes at Γ. One soft mode can dominate that part in a cell.", "known_error": "These weren't themselves checked against measurements. In 356 oxide cells both constants were a median 2% above those of a method in VASP, whose static constant erred by about 25% against measured oxides. That one was 1.6 to 1.8 times too high for five of nine films with much La or Zr, and only 0.4 to 0.6 of the four highest measured constants, those of Nb₂O₅, SrTa₂O₆, LaLuO₃ and a bismuth borate.", "electronic_dielectric_constant": 4.44, "static_dielectric_constant": 18.0, "mean_born_charges_e": {"Ga": 3.05, "Hf": 4.92, "In": 3.35, "O": -2.29, "Zn": 2.25}}, "run_times": ["r²SCAN+rVV10 relaxation, perturbation theory with a field and Allen–Feldman sums in our DFT code (103 atoms): 724 s on 16 vCPUs (AMD EPYC)."]}